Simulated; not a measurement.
{"formula": "Sr2MnPt3Si4", "space_group": "P-4m2", "property": "plasma frequency and Fermi velocity", "method": {"name": "r²SCAN", "program": "The DFT code and BoltzTraP2 26.3.1", "known_error": "In our tests on 28 metals, its plasma frequencies missed the measured ones by 13% in the median and were mostly too high, most of all in the magnets Fe and FeSn, at 1.7 and 2.6 times the measured."}, "notes": ["BoltzTraP2 interpolated the bands from 276 irreducible k-points. The sums over the Fermi surface are at 300 K, without spin–orbit coupling. The plasma frequency is Drude's, unscreened. All electrons are taken to have one mean free path λ, which isn't calculated. Correlations that make electrons heavier are left out.", "These are the figures of the magnetic order that is given, and can change much with that order.", "The remaining notes are on the crystal's structure and ground state.", "r²SCAN can give a metal moments that are too large, or that the real one lacks, and can choose the wrong order."], "values": {"plasma_frequency_eV": 4.3, "rms_fermi_velocity_1e5_m_per_s": 5.85, "resistivity_times_mean_free_path_1e-16_ohm_m2": 16.0, "lowest_plasma_frequency_eV": 2.0, "highest_plasma_frequency_eV": 5.08, "resistivity_times_mean_free_path_along_best_axis_1e-16_ohm_m2": 11.5, "resistivity_times_mean_free_path_along_worst_axis_1e-16_ohm_m2": 70.3, "spin_polarisation_of_current_percent": 11}, "structure": {"cell": {"a": 4.262, "c": 10.157}, "sites": [["Sr", "2g", 0, 0.5, 0.2536], ["Mn", "1a", 0, 0, 0], ["Pt", "1b", 0.5, 0.5, 0], ["Pt", "2g", 0, 0.5, 0.619], ["Si", "1c", 0.5, 0.5, 0.5], ["Si", "1d", 0, 0, 0.5], ["Si", "2g", 0, 0.5, 0.8695]], "relaxed_in": "r²SCAN", "starting_structure": "a calculated one from the Alexandria database"}, "ground_state": {"method": "r²SCAN", "program": "dft", "energy_above_hull_meV_per_atom": 36, "magnetic_order": "ferromagnetic"}, "notes_on_the_results": {"notes": ["The plasma frequency is 5.08 eV in the ab plane and 2.00 along c, with a root mean square of 4.30.", "The resistivity times λ is 11.5 × 10⁻¹⁶ Ω m² in the ab plane and 70.3 along c, with a harmonic mean of 16.0.", "The mean plasma frequency is 3.21 eV for the majority spin and 2.86 eV for the minority spin, which add in squares. In these sums the two spins have 0.20 and 0.18 states per eV and atom, with root-mean-square velocities of 5.98 and 5.70 × 10⁵ m/s. With one relaxation time, the current's spin polarisation is 11%, in favour of the majority spin."]}, "run_times": {"this_property": ["r²SCAN single point with band energies, 5 runs (10 atoms, 512 k-points, spin-polarised): from 20 s (bands at 50 k-points) to 62 s (bands at 320 k-points) on 16 vCPUs (AMD EPYC), summing to 3.2 min.", "BoltzTraP2, band interpolation and Boltzmann transport, 3 runs (10 atoms, 14 bands): from 7 s (50 irreducible k-points) to 10 s (276 irreducible k-points) on 4 vCPUs (AMD EPYC), summing to 24 s.", "Together these used 53 vCPU-minutes."]}}